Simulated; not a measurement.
{"formula": "Bi4V2O11", "space_group": "P-1", "property": "lattice thermal conductivity", "of": {"temperature_K": 600}, "method": {"name": "the phonons' Boltzmann equation with three-phonon, four-phonon and isotope scattering, and wave-like tunnelling between branches, on forces from r²SCAN", "program": "The DFT code, phono3py 4.13 and FourPhonon 1.3, with our own scripts for the force constants", "known_error": "In our tests near 300 K, some in PBEsol, crystals that were too anharmonic for this method or had imaginary modes came out at 0.3 to 4 times the measured value."}, "notes": ["The crystal is taken as perfectly ordered, and any mixing of its elements on one kind of site, as in a solid solution, would usually lower the conductivity, and greatly if their masses differ widely.", "An element's sites are numbered in the order in which the structure lists them.", "Wavevectors q are in the reciprocal axes of the conventional cell.", "The vibrations are calculated without spin–orbit coupling, which can shift them with such heavy atoms."], "caution": "Some of these results are doubtful; see the notes after them.", "structure": {"cell": {"a": 5.675, "b": 5.665, "c": 8.167, "alpha": 72.41, "beta": 86.84, "gamma": 85.68}, "sites": [["Bi", "2i", 0.2508, 0.4685, 0.6642], ["Bi", "2i", 0.2617, 0.085, 0.346], ["V", "2i", 0.2283, 0.7528, 0.0264], ["O", "1a", 0, 0, 0], ["O", "2i", 0.0168, 0.7629, 0.4939], ["O", "2i", 0.1142, 0.4876, 0.1516], ["O", "2i", 0.3386, 0.7291, 0.8324], ["O", "2i", 0.4376, 0.8053, 0.1438], ["O", "2i", 0.4877, 0.2574, 0.4879]], "relaxed_in": "r²SCAN", "starting_structure": "a calculated one from the Alexandria database"}, "values": {"conductivity_W_per_m_K": null}, "ground_state": {"method": "r²SCAN", "program": "dft", "energy_above_hull_meV_per_atom": 11, "magnetic_order": "none"}, "notes_on_the_results": {"notes": ["The conductivity isn't settled, since at 600 K the calculated widths of its phonons are on average 22.8% of their frequencies, counting none as over 100%, and we trust this perturbation theory only up to 8%. Without four-phonon scattering, whose calculated rates are unsure once they are so high, the mean width would be 13.8%. The fitted force constants give no imaginary phonon.", "The solution itself came to 1.04 W/(m K), as a mean over directions. That and the figures below may be far off, and count as no values. In our tests, crystals that were too anharmonic mostly came out at 0.4 to 0.9 times their measured conductivities, but CuI at 4 times. The force constants were fitted to the forces in 142 randomly displaced supercells, with Born charges found by perturbation theory with r²SCAN.", "By direction, the solution came to 1.12 W/(m K) along a, 1.13 along b and 0.85 along c, and its principal values are 0.85, 1.05 and 1.23. The lowest lies 5° from c.", "The heat capacity is 2.64 MJ/(m³ K). In displacements as large as classical thermal motion's, the cubic forces are 21% of the harmonic ones. The strongest bonds set that figure, which says little of a loosely held atom. Over all the modes, most of which carry little heat, the phonons' widths are on average 22.8% of their frequencies, and would be 13.8% without four-phonon scattering. Four-phonon collisions make 35% of the scattering of those that carry the heat.", "Half of the heat is carried by phonons below 93 cm⁻¹, and nine tenths below 495, in a spectrum that reaches 949 and whose widest gap runs from 518 to 717. Half is carried by free paths of over 0.32 nm, in modes that hold 6.3% of the heat capacity. Half is carried by phonons that are faster than 1.7 km/s, and half by those that live longer than 0.20 ps. These medians follow whichever modes still carry the heat, so more scattering can raise them.", "By frequency, in steps of 100 cm⁻¹ from zero, the shares of the heat are 51, 9, 10, 11, 9, 0, 0, 4 and 4%, with 1% above 900. By branch, counted from the lowest at each wavevector, the first 6 carry 13, 21, 7, 2, 1 and 2%, and the other 45 together 54%.", "These are the 8 modes with the largest shares of the heat on this mesh of 405 wavevectors, each with its number of equivalent wavevectors, its frequency, speed and lifetime, and their joint share: branch 2 at q = (0, 1/9, 1/5), ×2, 20 cm⁻¹, 2.1 km/s, 7.6 ps, 2.5%; branch 2 at q = (1/9, 0, 0), ×2, 15 cm⁻¹, 2.2 km/s, 7.7 ps, 2.2%; branch 2 at q = (0, 1/9, 0), ×2, 16 cm⁻¹, 2.3 km/s, 6.4 ps, 2.0%; branch 1 at q = (1/9, 0, 0), ×2, 13 cm⁻¹, 2.0 km/s, 6.2 ps, 1.5%; branch 2 at q = (0, 0, 1/5), ×2, 21 cm⁻¹, 2.2 km/s, 3.5 ps, 1.4%; branch 3 at q = (0, 1/9, 0), ×2, 26 cm⁻¹, 3.6 km/s, 1.5 ps, 1.2%; branch 2 at q = (1/9, 1/9, 0), ×2, 21 cm⁻¹, 2.2 km/s, 4.3 ps, 1.2%; branch 1 at q = (0, 1/9, 0), ×2, 14 cm⁻¹, 2.0 km/s, 4.3 ps, 1.1%. The modes nearest Γ also stand for the longer waves that the mesh misses, so their shares, and those of the lowest frequencies, depend on the mesh. The four-phonon rates are sampled at random, so the lifetime and share of a mode that is scattered mostly that way can be far off.", "It would be 15% higher without four-phonon scattering, the same with one isotope of each element, and the same by relaxation times, which treat every collision as resisting the flow. Tunnelling between modes gives 79% of it, or 0.83 W/(m K), which is left out of the shares of the heat above. In grains of 100 nm, whose walls scatter every phonon, it is 1.04 W/(m K), or 100% as much. Of the heat in those grains, tunnelling aside, half is carried below 106 cm⁻¹ and nine tenths below 499, and the lowest three branches carry 39%. With the bulk crystal's tunnelling, the conductivity within such a grain is 1.11 W/(m K) along a, 1.12 along b and 0.85 along c. Tunnelling isn't calculated again for the mean values without four-phonon scattering, with one isotope of each element and in grains, but is held at 0.83 W/(m K).", "By the fitted force constants, the lowest optical mode at Γ is 50 cm⁻¹, with 60% of its kinetic energy on O (26% on O5 and 23% on O3), 24% on Bi (21% on Bi2) and 16% on V; and the lowest mode of the waves that double the cell, at q = (0, 0, 1/2), is 28 cm⁻¹, with 41% of its kinetic energy on Bi (31% on Bi1 and 11% on Bi2), 41% on O (18% on O3 and 16% on O5) and 18% on V. Under 40 cm⁻¹ the fit can be off by tens of cm⁻¹, and can hide a weak instability.", "At 600 K its phonons are strongly damped. Heat then also shifts their frequencies, which is left out, and can change the value by a third or more.", "A separate calculation of its harmonic spectrum, by frozen waves, found no imaginary mode at its own wavevectors.", "The remaining notes are on the crystal's structure and ground state.", "Such an estimate is often off by about 10 meV per atom. The estimate rests on a structure that a learned potential relaxed, and DFT didn't.", "Another structure of this formula, one from the Materials Project in space group P2_1/c, lies 5 meV per atom below the crystal.", "Without spin–orbit coupling, a wide gap in r²SCAN of an oxide of Bi is typically within about 10% of the measured edge of absorption."]}, "run_times": {"this_property": ["Drawing of randomly displaced supercells: 3 s on 4 vCPUs (AMD EPYC).", "r²SCAN single point, 104 runs: from 8 s (68 atoms, 4 k-points) to 42 s (85 atoms, 2×2×2 k-mesh) on 16 vCPUs, summing to 30 min.", "r²SCAN single point, 42 runs: from 17 s (51 atoms, 4 k-points) to 46 s (85 atoms, 2 k-points) on 4 vCPUs (AMD EPYC), summing to 23 min.", "r²SCAN DFPT permittivity and Born charges with their ground state (17 atoms, 72 k-points, further k-points of its own for the field's response): 49 s on 16 vCPUs (AMD EPYC).", "phono3py and FourPhonon, phonon Boltzmann transport with three-phonon scattering and randomly sampled four-phonon processes, after a fit of force constants to given forces (17 atoms, 405 three-phonon q-points): 11 min on 16 vCPUs (Intel Xeon).", "Together these used 13 vCPU-hours."]}}